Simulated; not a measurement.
{"case": "Ti in place of Si at the interface of SiO₂ on Si(001), abrupt model", "method": "The results below are calculated by density functional theory, and not measured. Each follows the name of its functional. The learned potential PET-MAD relaxed 280 starting structures. From its lowest, undistorted sites and displacements of the best, r²SCAN in our DFT code (PAW, 500 eV, Gaussian smearing of 0.1 eV) relaxed 29 to 0.02 eV/Å on a shifted 3×3 k-mesh, and gave the listed sites' values on 6×6. The slab has a dipole correction. Its two ends are held, at the distance that PET-MAD's relaxation or else the clean cell gave, unless r²SCAN's stress across it was over 0.3 GPa and so reset that. HSE06, also in our DFT code, ran on the whole cell at r²SCAN's structures. Its value is its difference from r²SCAN on 3×3, added to r²SCAN's. Taking that on 2×2 instead moves the energies and shifts that are given by up to 0.01 eV. For the lower density, only each region's lowest site, and any undistorted rival of a distorted one, were relaxed again by r²SCAN in a wider cell, with spin where they had it and values on 2×2. The meshes leave a change of under about 0.03 eV between the densities unresolved. A site has spin only where a moment is given. Nothing has spin–orbit coupling.", "check_against_measurements": "This method failed its check against measurements: at Si/SiO₂, r²SCAN missed six segregation energies from silicon's interior by 0.46 eV (root mean square), binding all five donors and acceptors 0.4 to 0.5 eV too weakly, and HSE06 did no better. Four energies that involve the oxide's interior put the dopant 2.5 to 4.6 eV too high there, and five potential steps missed measured changes in the band offset, mostly at unknown densities of dopant, by 1.06 eV, against 0.64 eV for guessing no change. No measurement tested the offsets themselves, which site is lowest, or any interface but SiO₂ on Si and on SiC.", "numerical_checks": "In 13 cases at insulators, r²SCAN single points in VASP came within 0.06 eV of our DFT code's for one segregation energy each and any shift, and a finer k-mesh moved those by up to 0.03 eV. A longer search found one lower site for that energy, of N by 0.18 eV, and a form of Se in Si that only a dense sheet can take.", "limits": "This is one ordered interface at 0 K, with one dopant atom in each cell. It has no steps, dislocations, vacancies, clusters or second phases, which can dominate a real sample, and nothing tests whether so much of the dopant would dissolve.", "interface": "Calculated figures here are r²SCAN's, unless another method is named. The slab has 29 Å of Si(001), at r²SCAN's lattice constant (a = 5.444 Å), under 15 Å of SiO₂. The oxide is one small network of SiO₄ tetrahedra, of about 2.2 g/cm³ on average, which stands in for the glass but repeats with the cell. The middle of its widest cage is about 2.9 Å from the nearest atom. No bond dangles, and hydrogen closes both outer faces. The cell has four Si atoms that bond both to O and to the semiconductor, with which they are counted. They lie in one plane, and each has two O neighbours. Two O atoms each bridge two of them. It is from 288 networks that were annealed by switching bonds under a model of springs. Of the denser ones with this bonding, the learned potential PET-MAD picked and annealed four of low energy, and r²SCAN's energies chose among those. A real interface has many local structures, and this is only one. It was relaxed in r²SCAN with its top free, and its outer atoms at both ends are held from then on. Two dozen coolings of 3 ps with PET-MAD, which began at 700 to 1900 K, reached no lower structure (by more than 0.015 eV, once r²SCAN had relaxed the nearest).", "definitions": "The segregation energy is that of the cell with Ti on the lowest site found at the interface, less that with it on the lowest found in one side's interior, both in place of Si. It is negative where the dopant prefers the interface, which reaches from about 3.9 Å under the boundary to 4.3 Å over it. The boundary is the height at which Si, below, meets SiO₂. The energies in sites count from that lowest site at the interface. Every cell is neutral and has one dopant, so in an interior too the dopants form a sheet. Its carriers can pass to the other side, 1 to 2 nm away, so that reference isn't a bulk crystal's at a set Fermi level. The shift, or potential step, is the rise that the dopant gives to the bands of SiO₂ against those of Si, from the electrostatic potential at each side's deep atoms. Ti was also tried in place of O or as an interstitial, with DFT only where the potential put that near the lowest. Sites that replace different atoms are compared at the chemical potentials that the crystals Si and SiO₂ set, which is the oxygen-poor limit, with silica or germania in the quartz form.", "warnings": ["Some of these results are doubtful; see the notes after them."], "dopant_density_in_1e14_per_cm2": 1.69, "segregation_energy_eV": {"from the interior of Si": {"r2SCAN": -2.79, "HSE06": -3.0}, "from the interior of SiO₂": {"r2SCAN": null, "HSE06": null}}, "potential_step_eV": {"r2SCAN": 0.0, "HSE06": -0.03}, "lowest_site_at_the_interface": {"relaxed_in": "r2SCAN", "place": "the interface", "sort": "in place of Si", "height_over_the_boundary_A": 1.9, "neighbours": "4 O at 1.78 to 1.83 Å", "replaces_atom": 99, "largest_move_of_another_atom_A": 0.7}, "partition_energy_eV": {"inside SiO₂ less inside Si": {"r2SCAN": null, "HSE06": null}}, "at_a_lower_density_in_r2SCAN": {"dopant_density_in_1e14_per_cm2": 0.42, "segregation_energy_eV": {"from the interior of Si": -2.74, "from the interior of SiO₂": null}, "potential_step_eV": 0.02, "neighbours_at_the_interface": "4 O at 1.77 to 1.83 Å"}, "over_all_sorts_of_site_in_r2SCAN": {"lowest_sort": {"at the interface": "in place of Si", "inside Si": "as an interstitial"}, "segregation_energy_eV": {"from the interior of Si": -2.15}, "potential_step_eV": 0.0}, "sites": [{"relaxed_in": "r2SCAN", "place": "the interior of Si", "sort": "as an interstitial", "height_over_the_boundary_A": -14.1, "neighbours": "10 Si at 2.46 to 2.77 Å", "moment_muB": {"r2SCAN": 2.2}, "counts_as_the_interface": false, "energy_eV": {"r2SCAN": 2.15}}, {"relaxed_in": "r2SCAN", "place": "the interior of Si", "sort": "in place of Si", "height_over_the_boundary_A": -12.7, "neighbours": "4 Si at 2.50 Å", "replaces_atom": 40, "counts_as_the_interface": false, "energy_eV": {"r2SCAN": 2.79, "HSE06": 3.0}}, {"relaxed_in": "r2SCAN", "place": "the sixth atomic layer of Si", "sort": "in place of Si", "height_over_the_boundary_A": -7.3, "neighbours": "4 Si at 2.50 to 2.51 Å", "replaces_atom": 21, "counts_as_the_interface": false, "energy_eV": {"r2SCAN": 2.77}}, {"relaxed_in": "r2SCAN", "place": "the third atomic layer of Si", "sort": "in place of Si", "height_over_the_boundary_A": -3.2, "neighbours": "4 Si at 2.49 to 2.53 Å", "replaces_atom": 11, "counts_as_the_interface": true, "energy_eV": {"r2SCAN": 2.79}, "potential_step_eV": {"r2SCAN": 0.08}}, {"relaxed_in": "r2SCAN", "place": "the first atomic layer of Si", "sort": "in place of Si", "height_over_the_boundary_A": -0.2, "neighbours": "2 O at 1.76 to 1.81 Å and 2 Si at 2.53 to 2.56 Å", "replaces_atom": 2, "counts_as_the_interface": true, "energy_eV": {"r2SCAN": 0.34}, "potential_step_eV": {"r2SCAN": -0.1}}, {"relaxed_in": "r2SCAN", "place": "the interface", "sort": "in place of Si", "height_over_the_boundary_A": 1.8, "neighbours": "4 O at 1.76 to 1.82 Å", "replaces_atom": 114, "counts_as_the_interface": true, "energy_eV": {"r2SCAN": 0.16}, "potential_step_eV": {"r2SCAN": 0.03}}, {"relaxed_in": "r2SCAN", "place": "the interface", "sort": "in place of Si", "height_over_the_boundary_A": 1.9, "neighbours": "4 O at 1.78 to 1.83 Å", "replaces_atom": 99, "largest_move_of_another_atom_A": 0.7, "counts_as_the_interface": true, "energy_eV": {"r2SCAN": 0.0, "HSE06": 0.0}, "potential_step_eV": {"r2SCAN": 0.0, "HSE06": -0.03}}, {"relaxed_in": "r2SCAN", "place": "the interface", "sort": "in place of Si", "height_over_the_boundary_A": 3.6, "neighbours": "4 O at 1.78 to 1.82 Å", "replaces_atom": 105, "counts_as_the_interface": true, "energy_eV": {"r2SCAN": 0.16}, "potential_step_eV": {"r2SCAN": 0.03}}, {"relaxed_in": "r2SCAN", "place": "the interface", "sort": "in place of Si", "height_over_the_boundary_A": 3.8, "neighbours": "4 O at 1.78 to 1.81 Å", "replaces_atom": 116, "largest_move_of_another_atom_A": 0.7, "counts_as_the_interface": true, "energy_eV": {"r2SCAN": 0.18}, "potential_step_eV": {"r2SCAN": -0.03}}, {"relaxed_in": "r2SCAN", "place": "the interior of SiO₂", "sort": "in place of Si", "height_over_the_boundary_A": 6.8, "neighbours": "4 O at 1.77 to 1.82 Å", "replaces_atom": 97, "largest_move_of_another_atom_A": 0.7, "counts_as_the_interface": false, "energy_eV": {"r2SCAN": 0.27}}, {"relaxed_in": "r2SCAN", "place": "the interior of SiO₂", "sort": "in place of Si", "height_over_the_boundary_A": 9.0, "neighbours": "4 O at 1.79 to 1.83 Å", "replaces_atom": 107, "counts_as_the_interface": false, "energy_eV": {"r2SCAN": 0.21, "HSE06": 0.28}}], "change_in_an_electrons_potential_energy": {"about": "In r²SCAN, with the dopant on that lowest site: the median over the other atoms in slices of 4 Å, against the deep atoms of Si.", "height_over_the_boundary_A": [-29, -26, -22, -18, -14, -10, -6, -2, 3, 7, 10, 14], "eV": [0.0, 0.0, 0.0, 0.0, 0.0, 0.0, 0.0, 0.01, 0.08, 0.04, -0.02, -0.01]}, "why_null": ["For r²SCAN's segregation energy from SiO₂, HSE06's segregation energy from SiO₂, r²SCAN's partition energy, HSE06's partition energy and the lower density's energy from SiO₂: such values for the interior of SiO₂ missed measurements by 2.5 eV or more, so the calculated energies in the oxide are given only in sites."], "structures": {"about": "Cartesian positions in Å, both relaxed in r²SCAN. The doped one has the lowest site at the interface, and began from PET-MAD's relaxed structure. Atoms count from 1.", "cell": [[7.6995, 0.0, 0.0], [0.0, 7.6995, 0.0], [0.0, 0.0, 59.0747]], "boundary_z": 36.48, "held_atoms": [81, 82, 83, 84, 85, 86, 87, 88, 89, 90, 91, 92, 93, 94, 95, 96, 103, 106, 109, 113, 117, 118, 119, 120, 122, 126, 132, 148, 150, 155], "clean": ["Si 3.843 2.349 35.931", "Si 3.910 5.507 36.017", "Si 7.666 1.525 35.892", "Si 0.000 6.081 36.007", "Si 5.747 1.912 34.605", "Si 5.798 5.778 34.652", "Si 1.916 1.953 34.639", "Si 1.952 5.795 34.719", "Si 5.817 3.858 33.279", "Si 5.726 7.686 33.264", "Si 1.970 0.003 33.310", "Si 1.887 3.890 33.304", "Si 3.845 3.860 31.965", "Si 3.836 7.684 31.887", "Si 0.009 0.011 31.967", "Si 0.009 3.881 31.897", "Si 3.846 1.942 30.580", "Si 3.842 5.756 30.556", "Si 0.011 1.927 30.582", "Si 0.001 5.809 30.562", "Si 5.778 1.935 29.223", "Si 5.774 5.785 29.205", "Si 1.927 1.933 29.210", "Si 1.921 5.780 29.196", "Si 5.781 3.855 27.851", "Si 5.770 0.014 27.851", "Si 1.930 0.010 27.845", "Si 1.918 3.853 27.842", "Si 3.852 3.856 26.491", "Si 3.852 0.011 26.482", "Si 7.698 0.009 26.491", "Si 7.697 3.853 26.480", "Si 3.851 1.935 25.123", "Si 3.852 5.781 25.127", "Si 7.698 1.928 25.121", "Si 7.698 5.783 25.127", "Si 5.774 1.931 23.760", "Si 5.775 5.781 23.764", "Si 1.925 1.932 23.763", "Si 1.925 5.781 23.766", "Si 5.775 3.856 22.401", "Si 5.774 0.005 22.401", "Si 1.926 0.005 22.403", "Si 1.924 3.857 22.403", "Si 3.849 3.856 21.041", "Si 3.849 0.005 21.039", "Si 0.000 0.005 21.041", "Si 0.000 3.856 21.040", "Si 3.850 1.930 19.680", "Si 3.849 5.779 19.678", "Si 0.000 1.930 19.680", "Si 0.000 5.780 19.679", "Si 5.775 1.929 18.319", "Si 5.775 5.779 18.318", "Si 1.925 1.929 18.318", "Si 1.925 5.779 18.317", "Si 5.775 3.854 16.957", "Si 5.775 0.004 16.957", "Si 1.925 0.004 16.957", "Si 1.925 3.854 16.956", "Si 3.850 3.853 15.596", "Si 3.850 0.003 15.595", "Si 0.000 0.003 15.596", "Si 0.000 3.853 15.595", "Si 3.850 1.928 14.234", "Si 3.850 5.777 14.235", "Si 0.000 1.928 14.234", "Si 0.000 5.778 14.234", "Si 5.775 1.927 12.873", "Si 5.775 5.777 12.874", "Si 1.925 1.927 12.873", "Si 1.925 5.777 12.874", "Si 5.775 3.852 11.513", "Si 5.775 0.002 11.513", "Si 1.925 0.002 11.513", "Si 1.925 3.852 11.513", "Si 3.850 3.850 10.153", "Si 3.850 0.000 10.153", "Si 7.700 0.000 10.153", "Si 7.700 3.850 10.153", "Si 3.850 1.925 8.796", "Si 3.850 5.775 8.796", "Si 0.000 1.925 8.796", "Si 0.000 5.775 8.796", "Si 5.775 1.925 7.435", "Si 5.775 5.775 7.435", "Si 1.925 1.925 7.435", "Si 1.925 5.775 7.435", "H 5.775 0.771 6.500", "H 5.775 3.079 6.500", "H 5.775 6.929 6.500", "H 5.775 4.621 6.500", "H 1.925 3.079 6.500", "H 1.925 0.771 6.500", "H 1.925 4.621 6.500", "H 1.925 6.929 6.500", "Si 2.503 0.457 43.244", "Si 2.191 3.413 42.902", "Si 4.037 0.150 38.207", "Si 5.508 4.362 40.157", "Si 4.369 4.125 49.252", "Si 5.080 4.545 43.106", "Si 2.013 3.015 51.055", "Si 2.470 4.147 39.978", "Si 6.377 7.444 40.085", "Si 1.561 7.623 50.669", "Si 7.018 1.248 45.543", "Si 1.193 6.640 45.684", "Si 6.255 0.644 50.595", "Si 7.571 4.039 44.654", "Si 5.582 0.017 43.004", "Si 5.006 1.425 47.889", "Si 6.701 3.592 51.201", "Si 0.070 3.739 38.158", "Si 3.050 6.673 48.126", "Si 1.749 7.223 40.291", "H 6.533 4.315 52.465", "H 2.274 3.100 52.499", "H 2.160 6.969 51.837", "H 5.153 7.504 51.079", "O 2.300 6.230 46.774", "O 3.147 3.852 50.273", "O 1.985 6.841 49.324", "O 1.953 0.068 41.785", "O 5.694 1.403 46.439", "O 6.261 2.039 51.434", "O 0.322 0.186 46.231", "O 2.261 3.235 41.296", "O 6.003 3.924 44.262", "O 5.458 6.111 43.092", "O 6.636 3.599 39.301", "O 7.649 7.562 50.820", "O 7.560 2.498 37.176", "O 2.856 0.152 39.306", "O 0.103 2.668 45.480", "O 6.081 0.992 49.020", "O 3.902 3.915 36.449", "O 7.693 7.671 36.447", "O 3.782 0.385 47.885", "O 0.258 7.572 39.765", "O 0.201 5.372 45.500", "O 6.602 0.662 44.080", "O 5.896 5.915 40.153", "O 3.508 4.247 43.390", "O 1.961 5.629 40.343", "O 6.090 0.429 41.524", "O 5.486 3.861 41.692", "O 0.554 3.650 50.724", "O 3.995 6.453 37.362", "O 2.066 1.465 50.578", "O 1.931 7.089 44.309", "O 3.784 1.404 37.243", "O 7.637 5.158 37.368", "O 4.124 5.525 48.493", "O 5.765 4.254 50.058", "O 0.829 4.162 43.343", "O 5.475 0.402 38.914", "O 4.458 2.914 48.187", "O 4.105 0.566 43.270", "O 1.557 3.595 38.774", "O 2.056 1.963 43.591", "O 4.027 4.136 39.540"], "doped": ["Si 3.871 2.332 35.580", "Si 3.980 5.486 35.653", "Si 7.763 1.547 35.605", "Si 0.133 6.104 35.673", "Si 5.825 1.903 34.322", "Si 5.903 5.773 34.342", "Si 1.965 1.947 34.272", "Si 2.042 5.820 34.338", "Si 5.893 3.847 32.971", "Si 5.814 7.686 32.954", "Si 2.039 0.014 32.933", "Si 1.954 3.896 32.952", "Si 3.926 3.860 31.635", "Si 3.930 7.694 31.553", "Si 0.070 0.011 31.616", "Si 0.067 3.874 31.560", "Si 3.924 1.948 30.239", "Si 3.916 5.759 30.225", "Si 0.072 1.928 30.234", "Si 0.056 5.804 30.221", "Si 5.843 1.939 28.870", "Si 5.834 5.784 28.857", "Si 1.996 1.933 28.873", "Si 1.986 5.779 28.866", "Si 5.839 3.858 27.499", "Si 5.827 0.014 27.504", "Si 1.990 0.008 27.508", "Si 1.980 3.854 27.504", "Si 3.906 3.857 26.143", "Si 3.906 0.010 26.136", "Si 7.757 0.009 26.147", "Si 7.758 3.855 26.135", "Si 3.899 1.935 24.775", "Si 3.901 5.781 24.778", "Si 7.751 1.929 24.776", "Si 7.752 5.784 24.779", "Si 5.823 1.931 23.414", "Si 5.824 5.781 23.415", "Si 1.973 1.931 23.412", "Si 1.974 5.782 23.415", "Si 5.818 3.856 22.052", "Si 5.817 0.006 22.051", "Si 1.968 0.006 22.050", "Si 1.967 3.857 22.051", "Si 3.891 3.855 20.689", "Si 3.891 0.005 20.686", "Si 0.041 0.005 20.688", "Si 0.040 3.856 20.687", "Si 3.885 1.930 19.325", "Si 3.884 5.779 19.324", "Si 0.035 1.930 19.324", "Si 0.034 5.780 19.324", "Si 5.807 1.929 17.961", "Si 5.807 5.779 17.960", "Si 1.958 1.929 17.961", "Si 1.957 5.779 17.961", "Si 5.801 3.854 16.597", "Si 5.801 0.004 16.598", "Si 1.951 0.004 16.598", "Si 1.951 3.854 16.598", "Si 3.874 3.853 15.234", "Si 3.874 0.003 15.234", "Si 0.024 0.003 15.235", "Si 0.024 3.853 15.234", "Si 3.868 1.928 13.871", "Si 3.868 5.777 13.871", "Si 0.018 1.928 13.871", "Si 0.018 5.777 13.871", "Si 5.791 1.927 12.508", "Si 5.791 5.776 12.508", "Si 1.941 1.927 12.508", "Si 1.941 5.777 12.508", "Si 5.785 3.851 11.146", "Si 5.785 0.002 11.146", "Si 1.935 0.002 11.146", "Si 1.935 3.851 11.146", "Si 3.858 3.850 9.784", "Si 3.858 0.001 9.784", "Si 7.708 0.001 9.784", "Si 7.708 3.850 9.784", "Si 3.850 1.925 8.424", "Si 3.850 5.775 8.424", "Si 0.000 1.925 8.424", "Si 0.000 5.775 8.424", "Si 5.775 1.925 7.063", "Si 5.775 5.775 7.063", "Si 1.925 1.925 7.063", "Si 1.925 5.775 7.063", "H 5.775 0.771 6.128", "H 5.775 3.079 6.128", "H 5.775 6.929 6.128", "H 5.775 4.621 6.128", "H 1.925 3.079 6.128", "H 1.925 0.771 6.128", "H 1.925 4.621 6.128", "H 1.925 6.929 6.128", "Si 2.541 0.165 43.228", "Si 2.564 3.187 42.818", "Ti 4.053 0.139 38.093", "Si 5.483 4.338 39.860", "Si 4.368 4.118 49.251", "Si 5.475 4.301 42.838", "Si 2.013 3.015 51.055", "Si 2.496 4.005 39.938", "Si 6.328 7.364 40.046", "Si 1.561 7.623 50.669", "Si 6.964 1.041 45.526", "Si 1.098 6.422 45.702", "Si 6.255 0.644 50.595", "Si 7.837 3.705 44.569", "Si 5.648 -0.315 42.951", "Si 4.998 1.414 47.879", "Si 6.701 3.592 51.201", "Si 0.157 3.787 37.871", "Si 3.041 6.654 48.109", "Si 1.718 7.038 40.346", "H 6.533 4.315 52.465", "H 2.274 3.100 52.499", "H 2.160 6.969 51.837", "H 5.153 7.504 51.079", "O 2.254 6.172 46.791", "O 3.147 3.852 50.273", "O 1.998 6.851 49.322", "O 1.779 -0.029 41.822", "O 5.714 1.464 46.442", "O 6.261 2.039 51.434", "O 0.056 -0.169 46.250", "O 2.382 3.015 41.216", "O 6.359 3.522 43.928", "O 6.024 5.816 42.964", "O 6.565 3.787 38.823", "O 7.649 7.562 50.820", "O 7.757 2.515 36.901", "O 2.729 0.080 39.328", "O 0.285 2.305 45.379", "O 6.064 0.977 49.018", "O 3.922 3.898 36.058", "O 7.797 7.686 36.143", "O 3.789 0.352 47.822", "O 0.205 7.157 39.792", "O 0.294 5.027 45.489", "O 6.425 0.512 44.089", "O 5.533 5.951 39.938", "O 3.894 4.074 43.138", "O 2.147 5.488 40.463", "O 6.063 0.302 41.511", "O 5.780 3.754 41.342", "O 0.554 3.650 50.724", "O 4.058 6.349 37.044", "O 2.066 1.465 50.578", "O 1.753 7.014 44.344", "O 3.737 1.467 36.953", "O 7.898 5.170 37.019", "O 4.122 5.512 48.483", "O 5.765 4.254 50.058", "O 1.256 3.908 43.418", "O 5.645 0.561 38.887", "O 4.435 2.893 48.201", "O 4.061 -0.328 43.156", "O 1.490 3.603 38.755", "O 2.631 1.747 43.538", "O 4.005 3.919 39.371"]}, "notes_on_the_results": {"warnings": ["Inside Si, r²SCAN puts Ti 0.63 eV lower as an interstitial, so the main value from there isn't counted from its lowest site."]}, "run_times": ["r²SCAN relaxation in our DFT code, 41 runs (162 to 163 atoms): 82 to 549 s each on 16 vCPUs (AMD EPYC, Intel Xeon).", "search of the dopant's sites with the learned potential PET-MAD (162 atoms): 999 s on 16 vCPUs (AMD EPYC).", "r²SCAN single point in our DFT code, 21 runs (2 to 163 atoms): 4 to 287 s each on 16 vCPUs (AMD EPYC).", "r²SCAN single point in our DFT code, 6 runs (163 to 648 atoms): 123 to 453 s each on 32 vCPUs (AMD EPYC).", "HSE06 single point in our DFT code, 4 runs (162 atoms): 129 to 182 s each on 32 vCPUs (AMD EPYC).", "HSE06 single point in our DFT code, 4 runs (162 atoms): 67 to 125 s each on 16 vCPUs (AMD EPYC).", "r²SCAN relaxation in our DFT code, 5 runs (648 atoms): 198 to 2,303 s each on 60 vCPUs (AMD EPYC, Intel Xeon).", "r²SCAN band edges of a bulk crystal in our DFT code, 2 runs (2 atoms): 4 to 5 s each on 16 vCPUs (AMD EPYC).", "HSE06 band edges of a bulk crystal in our DFT code (2 atoms): 6 s on 16 vCPUs (AMD EPYC)."]}